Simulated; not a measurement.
{"formula": "MgNiPdF6", "space_group": "P4_2nm", "property": "electric field gradients and quadrupole couplings", "method": {"name": "r²SCAN+U (U = 2.4 eV on Ni)", "program": "our DFT code", "known_error": "In our tests on 74 crystals, none a known magnet or with a U, 83 quadrupole couplings lay typically 10% from the measured ones, but small ones can be far off, and in four salts with nearly degenerate d orbitals Fe's Mössbauer splittings were mostly 1.6 to 3 times too large."}, "notes": ["The gradients are for atoms at rest. Vzz is the tensor's principal value of largest size. A coupling is the size of eQVzz/h, for the isotope's tabulated quadrupole moment Q (Stone, IAEA, INDC(NDS)-0833, 2021). A site's number counts its element's sites in the structure's order.", "The gradient at Ni is less sure than the known error says. In our repeats of gradients over 0.3 × 10²¹ V/m² that passed our other checks, our DFT code's and VASP's sizes differed by over a quarter at 17 of 48 sites of Ni and 12 of 44 of Ir, against 4% of all others.", "The gradients are those of the magnetic state, whose order, uneven filling of the orbitals or slight distortion can give a site a gradient or an asymmetry that the structure's symmetry forbids. Where it makes a site's atoms differ, the largest is given. An NQR line leaves out the hyperfine field of that order, which would split it.", "The remaining notes are on the crystal's structure and ground state.", "r²SCAN+U can choose the wrong magnetic order, or give one to a crystal that really has none."], "caution": "The crystal's structure or ground state is in some doubt; see the notes after the results.", "values": {"sites": {"Mg": {"Vzz_1e21_V_per_m2": 0.54, "asymmetry": 0.45, "Vzz_axis": "at right angles to c", "isotope": "25Mg", "quadrupole_coupling_size_MHz": 2.6, "highest_NQR_line_MHz": 0.751}, "Ni": {"Vzz_1e21_V_per_m2": -0.68, "asymmetry": 0.18, "isotope": "61Ni", "quadrupole_coupling_size_MHz": 2.66, "highest_NQR_line_MHz": 1.34}, "Pd": {"Vzz_1e21_V_per_m2": null}, "F1": {"Vzz_1e21_V_per_m2": -8.05, "asymmetry": 0.78}, "F2": {"Vzz_1e21_V_per_m2": -8.8, "asymmetry": 0.73}, "F3": {"Vzz_1e21_V_per_m2": -8.63, "asymmetry": 0.09}}}, "structure": {"cell": {"a": 4.777, "c": 9.474}, "sites": [["Mg", "2a", 0, 0, 0], ["Ni", "2a", 0, 0, 0.3347], ["Pd", "2a", 0, 0, 0.6672], ["F", "4c", 0.1824, 0.1824, 0.1665], ["F", "4c", 0.2031, 0.2031, 0.8461], ["F", "4c", 0.2052, 0.2052, 0.4895]], "relaxed_in": "r²SCAN+U (U = 2.4 eV on Ni)", "starting_structure": "a calculated one from the Alexandria database"}, "ground_state": {"method": "r²SCAN+U", "program": "our DFT code", "energy_above_hull_meV_per_atom": 20, "magnetic_order": "antiferromagnetic"}, "notes_on_the_results": {"notes": ["In 10²¹ V/m², Vzz comes out as −3.26 (asymmetry 0.22) at Pd. That isn't given as a value, since it's what is left of large parts that cancel, on which our codes have disagreed.", "The remaining notes are on the crystal's structure and ground state.", "The crystal has moments on Pd, which has no U, and in our tests on such compounds the gap in r²SCAN+U was typically a third of HSE06's."]}, "run_times": {"this_property": ["Our DFT code, r²SCAN+U single point with electric field gradients (18 atoms, 192 k-points, spin-polarised): 36 s on 16 vCPUs (AMD EPYC)."]}}